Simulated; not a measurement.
{"formula": "CaMg3SiN4", "space_group": "I4_1/a", "property": "point defect", "of": {"defect": "Al on Mg's site", "site": ["Mg", "16f", 0.0294, 0.094, 0.5612]}, "method": {"name": "r²SCAN supercell at one k-point, searched from several starting structures in PBEsol, corrected for its size, and set against HSE06's band edges", "program": "VASP 6.6.1, with our DFT code for the band edges and the permittivity, and pydefect 0.10.1 for the correction"}, "notes": ["The remaining notes are on the crystal's structure and ground state.", "The gap in r²SCAN is typically 20 to 30% too narrow, by our tests."], "caution": "Some of these results are doubtful; see the notes after them.", "values": {"host_band_gap_eV": 3.7, "stable_charges": [1, 0], "transition_levels": [{"charges": "+1/0", "above_valence_band_eV": 3.53, "below_conduction_band_eV": 0.17}], "formation_energy_with_fermi_level_at_valence_band_top_eV": {"+1": -2.07, "0": 1.47, "-1": 5.29}, "formation_energy_with_fermi_level_in_mid_gap_eV": -0.22, "growth_for_these_energies": {"favours_the_defect": "most", "chemical_potentials_from_elements_at_0_K_eV": {"Al": -1.0, "Mg": -0.13}, "in_equilibrium_with": ["solid AlN from the Materials Project", "solid CaMgSi from the Materials Project", "solid CaAlSiN₃ (structure by analogy)"]}, "unpaired_electrons": {"+1": 0, "0": 1}, "capture_of_a_carrier": {"charge_before": 0, "captures": "hole", "zero_phonon_line_eV": 3.53, "relaxation_energy_eV": 0.99, "mean_phonon_energy_meV": 59, "huang_rhys_factor": 16.7, "classical_barrier_to_nonradiative_capture_eV": 1.64, "emission_peak_if_radiative_eV": 2.54, "emission_width_at_300_K_eV": 0.63}}, "structure": {"origin_choice": 2, "cell": {"a": 11.376, "c": 13.413}, "sites": [["Ca", "16f", 0.2255, 0.0148, 0.4037], ["Mg", "16f", 0.0067, 0.3841, 0.3221], ["Mg", "16f", 0.0155, 0.0886, 0.0605], ["Mg", "16f", 0.0294, 0.094, 0.5612], ["Si", "16f", 0.0399, 0.0693, 0.8032], ["N", "16f", 0.0398, 0.3992, 0.9137], ["N", "16f", 0.0539, 0.4289, 0.699], ["N", "16f", 0.0877, 0.4226, 0.1843], ["N", "16f", 0.0992, 0.42, 0.4537]], "relaxed_in": "r²SCAN", "starting_structure": "a measured one from the Crystallography Open Database"}, "ground_state": {"method": "r²SCAN", "program": "our DFT code", "energy_above_hull_meV_per_atom": 0, "magnetic_order": "none"}, "notes_on_the_results": {"notes": ["Charges from +1 to −1 were calculated, in a supercell of 72 atoms whose images lie 10.5 Å apart. There, at one mean-value k-point, away from Γ, VASP relaxed 13 defect structures with PBEsol, and then, with r²SCAN, the best at each charge that the defect held. A relaxation stops, often at its first step in the second functional, once it is predicted to gain under 4 meV more in the first or 8 meV in the second, and that gain is counted. One that runs out of steps may have up to 50 meV left. The size correction (after Kumagai and Oba) uses a static permittivity of 12.6 to 15.0 by axis. Of three sites it is on the one that is lowest at a charge of +1, by 0.01 and 0.29 eV in PBEsol. Its other charges were started only there, and on another site its levels may differ.", "Aligned by the mean electrostatic potential, HSE06's valence-band top lies 0.58 eV below r²SCAN's, and its conduction-band bottom 0.02 eV above r²SCAN's, whose gap is 3.10 eV with the supercell's settings. Unless it is said below, a deep level stays put while those edges move, so its depth changes by that edge's shift.", "No negative state was found to be stable in the gap (though the crossing (0/−1) lies only 0.12 eV inside the conduction band).", "At a charge of +1, it has 4 N at 1.89 to 1.95 Å, where Mg had 4 N at 2.06 to 2.14 Å. At a charge of 0, with one unpaired electron and 55% of the atoms' spin on four N, it has 4 N at 1.86 to 1.95 Å, where Mg had 4 N at 2.06 to 2.14 Å.", "At a charge of 0 the defect can capture a hole from the valence-band top, which frees 3.53 eV. The atoms then move, by 2.2 amu^½ Å in mass-weighted distance, and give 0.99 eV to phonons, so the emission peaks at 2.54 eV. Of that relaxation, 0.17 eV is the correction for the cell's size, mostly for the ions' polarisation beyond it. The motion and its forces are only those within the cell. By the forces that set off that motion, the phonons' mean energy is 59 meV, and so the Huang–Rhys factor is 17. That makes the band 0.57 eV wide at half its height in the cold, and 0.63 eV at 300 K. The two states' parabolas cross 1.6 eV up, which is the classical barrier to capture without light. Any error in HSE06's gap passes into these energies. Stiff modes rule the phonons' mean energy, so the Huang–Rhys factor is a lower bound. The hole is taken from its band's edge, though by this method it first traps itself in this crystal, by 0.24 eV, which would lower the zero-phonon line by as much. In our tests in GaN, this method's emission peaks were 0.15 to 0.9 eV too low.", "N₂ is taken as no richer than at 1000 K and 1 bar, and all else is at 0 K. With the Fermi level less than 2.07 eV above the valence-band top its energy is below zero, so it would form until it had pushed the Fermi level back.", "Only the nearest neighbours are listed, so longer bonds may be left out. HSE06 often makes so wide a gap too narrow, by a few tenths of an eV or, in the widest, by over 2 eV, so levels may lie further from one edge or both than is given, and one just inside the true gap may be missed. The edges' error also passes into the formation energies of charged states, and of those with a shallow or localised carrier."], "on_the_method": {"known_error": "Twenty donors' levels were 0.15 eV from measured ones on average, but the seven deeper than 0.1 eV were 0.4 off and the worst 1.4; formation energies were 0.5 eV off for Schottky and Frenkel pairs, nearly all in halides, and a like calculation of neutral oxygen vacancies was 0.8 eV off."}}, "run_times": {"this_property": ["Our DFT code, r²SCAN single point (72 atoms, 16 k-points): 9 s on 16 vCPUs (AMD EPYC).", "Our DFT code, HSE06 single point with band energies (72 atoms, 2×2×2 k-mesh, bands at 1 k-point): 2.9 min on 32 vCPUs (AMD EPYC).", "Our DFT code, r²SCAN single point with band energies (72 atoms, 3×3×3 k-mesh, bands at 4 k-points): 15 s on 16 vCPUs (AMD EPYC).", "Our DFT code, r²SCAN DFPT Γ-point phonons, permittivity and Born charges with their ground state (72 atoms, 16 k-points, further k-points of its own for the field's response): 6.1 min on 16 vCPUs (AMD EPYC).", "pydefect, finite-size charge corrections, 15 runs: 2 s each on 4 vCPUs (AMD EPYC), summing to 30 s.", "Its runs, timed or not, include those on the perfect crystal, and any on an element, but not those behind its hull of competing phases."]}}